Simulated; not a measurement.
{"formula": "TiSbS4", "space_group": "P2/m", "property": "one free layer's structure and bands, and the energy to peel it off the crystal", "method": {"name": "r²SCAN+rVV10", "program": "dft", "known_error": "In our tests its exfoliation energies lay within the wide scatter of measurements for three crystals and 35% under the one measurement for a fourth, and of gapless layers only graphene has been compared, whose work function it put 0.3 eV too low."}, "notes": ["The layer's values leave out spin–orbit coupling.", "The shortest contact between the crystal's layers is S–S.", "The layer was relaxed with about 14 Å of vacuum between its images, keeping its symmetry, and wasn't tested for distortions or unstable vibrations. Its cell is converged to about 0.3% by its stress, with any steps made between relaxations in fixed cells.", "The space group and the ground state are the bulk crystal's, as are the sizes of the errors in the later notes, though their warnings about the method hold for the layer too."], "structure": {"free_layer": {"layer_group_in_its_standard_setting": "p2/m11", "cell": {"a": 3.557, "b": 6.284, "gamma": 90.0}, "columns": ["element", "x", "y", "height_Å"], "atoms": [["Ti", 0.0, 0.0, 0.0], ["Sb", 0.5, 0.5, 0.0], ["S", 0.0, 0.6879, -1.449], ["S", 0.5, 0.1577, -1.385], ["S", 0.5, 0.8423, 1.385], ["S", 0.0, 0.3121, 1.449]], "relaxed_in": "r²SCAN+rVV10"}, "bulk_crystal": {"cell": {"a": 6.297, "b": 3.556, "c": 5.819, "beta": 90.86}, "sites": [["Ti", "1a", 0, 0, 0], ["Sb", "1e", 0.5, 0.5, 0], ["S", "2m", 0.3152, 0, 0.2483], ["S", "2n", 0.1542, 0.5, 0.762]], "relaxed_in": "r²SCAN+rVV10", "starting_structure": "a calculated one from the Alexandria database"}}, "values": {"exfoliation_energy_meV_per_Å2": 17.7, "exfoliation_energy_meV_per_atom": 66, "layer_band_gap_eV": 0.0, "layer_states_at_fermi_level_per_eV_per_atom": 0.4, "layer_work_function_eV": 5.93, "layer_magnetic_order": "none", "layer_thickness_between_outermost_nuclei_Å": 2.9, "layer_strain_when_freed_percent": {"least": -0.2, "greatest": 0.0}, "layer_spacing_in_the_crystal_Å": 5.82, "shortest_contact_between_layers_Å": 3.59}, "ground_state": {"method": "r²SCAN+rVV10", "program": "dft", "energy_above_hull_meV_per_atom": 54, "magnetic_order": "none"}, "run_times": {"this_property": ["r²SCAN+rVV10 single point, 11 runs (6 atoms): from 12 s to 22 s (both of those: 1,728 k-points) on 16 vCPUs (AMD EPYC), summing to 3.0 min.", "r²SCAN+rVV10 single point, 2 runs (6 atoms, 144 k-points, cell with vacuum): 15 to 24 s each on 4 vCPUs (AMD EPYC).", "r²SCAN+rVV10 relaxation in a fixed cell, 4 runs (6 atoms, 144 k-points, cell with vacuum): from 9 s (3 steps) to 12 s (4 steps) on 16 vCPUs (AMD EPYC), summing to 44 s.", "r²SCAN+rVV10 single point with band energies (6 atoms, 144 k-points, bands at 168 k-points, cell with vacuum): 10 s on 16 vCPUs (AMD EPYC).", "Together these used 65 vCPU-minutes."]}}